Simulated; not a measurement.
{"formula": "CaTeF6", "space_group": "C2/m", "property": "Bader charges", "method": {"name": "r²SCAN, with Bader's analysis of the density", "program": "our DFT code", "known_error": "In our tests on over 100 crystals, our DFT code's and VASP's mean charges of an element differed by 0.01 e in the median, and by about 0.3 e at most, in perchlorates, where our DFT code's match a calculation with all the electrons."}, "notes": ["A Bader charge is not an oxidation state: in a salt it's usually smaller, and in an alloy it also counts how the atoms share the space.", "Our own script averages the atoms' charges, and gives any maximum of the density on a bond between two like atoms of a non-metal or metalloid to those atoms.", "The values leave out spin–orbit coupling.", "The remaining notes are on the crystal's structure and ground state.", "The gap of a halide in r²SCAN is typically 25 to 35% too narrow, by our tests.", "With spin–orbit coupling a gap in r²SCAN is usually too narrow, so it needn't be nearer the real one than the gap without."], "caution": "The crystal's structure or ground state is in some doubt; see the notes after the results.", "values": {"mean_charges_e": {"Ca": 1.72, "Te": 2.82, "F": -0.76}, "mean_basin_volumes_Å3": {"Ca": 12.1, "Te": 13.2, "F": 18.1}}, "structure": {"cell": {"a": 10.388, "b": 6.126, "c": 5.994, "beta": 125.23}, "sites": [["Ca", "2a", 0, 0, 0], ["Te", "2d", 0, 0.5, 0.5], ["F", "4i", 0.2607, 0, 0.3346], ["F", "8j", 0.0369, 0.2603, 0.7763]], "relaxed_in": "r²SCAN", "starting_structure": "a calculated one from the Alexandria database"}, "ground_state": {"method": "r²SCAN", "program": "our DFT code", "energy_above_hull_meV_per_atom": 104, "magnetic_order": "none"}, "notes_on_the_results": {"notes": ["The basins leave out 14% of the cell, where the density is under 0.001 electrons per bohr³.", "The remaining notes are on the crystal's structure and ground state.", "The crystal's relaxation moved far from the starting structure."]}, "run_times": {"this_property": ["Our DFT code, r²SCAN single point with Bader charges (8 atoms, 252 k-points): 18 s on 4 vCPUs (AMD EPYC)."]}}